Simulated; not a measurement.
{"formula": "Nb2RuSi2", "space_group": "P4/mbm", "property": "Mössbauer parameters", "of": {"nucleus": "99Ru"}, "method": {"name": "r²SCAN", "program": "dft", "known_error": "In our tests its isomer shifts missed 11 measured ones by 0.06 mm/s on average, of a range of 1.9."}, "notes": ["The parameters are for atoms at rest. Velocities are for the γ ray of 89.4 keV. The coupling is eQVzz, for the excited level's tabulated quadrupole moment Q of +231 mb (Stone, IAEA, INDC(NDS)-0833, 2021).", "The isomer shift is against Ru metal, from the density at the nucleus by a straight line that is fitted to the measured shifts of 11 sites. Four of those are complex ions, which we calculated in salts of our own choice. We haven't compared this nucleus's calculated couplings with measured ones."], "values": {"sites": {"Ru": {"isomer_shift_mm_per_s": -0.24, "quadrupole_coupling_mm_per_s": -0.05, "Vzz_1e21_V_per_m2": -0.65, "asymmetry": 0, "Vzz_axis": "along c"}}}, "structure": {"cell": {"a": 6.09, "c": 4.079}, "sites": [["Nb", "4g", 0.1598, 0.6598, 0], ["Ru", "2b", 0, 0, 0.5], ["Si", "4h", 0.3611, 0.8611, 0.5]], "relaxed_in": "r²SCAN", "starting_structure": "a calculated one from the Alexandria database"}, "ground_state": {"method": "r²SCAN", "program": "dft", "energy_above_hull_meV_per_atom": 56, "magnetic_order": "none"}, "notes_on_the_results": {"notes": ["By Löwdin's projections, Ru's d orbitals hold 7.46 electrons, and dxy + dx²−y² − (dxz + dyz)/2 − dz² is −0.13, with z along the axis of Vzz. These counts move charge from anions to cations, so they compare only between sites with like neighbours, and to about 0.03 electron. A positive imbalance makes Vzz more positive, but uneven p orbitals, which aren't counted, often outweigh it."]}, "run_times": {"this_property": ["r²SCAN single point with electric field gradients (10 atoms, 2,560 k-points): 13 s on 16 vCPUs (AMD EPYC).", "r²SCAN single point with electric field gradients (10 atoms, 1,296 k-points): 22 s on 4 vCPUs (AMD EPYC).", "r²SCAN single point (10 atoms, 588 k-points): 18 s on 4 vCPUs (AMD EPYC).", "Together these used 6.1 vCPU-minutes."]}}